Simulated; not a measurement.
{"formula": "ScHf2Co", "space_group": "Pnma", "property": "plasma frequency and Fermi velocity", "method": {"name": "r²SCAN", "program": "The DFT code and BoltzTraP2 26.3.1", "known_error": "In our tests on 28 metals, its plasma frequencies missed the measured ones by 13% in the median and were mostly too high, most of all in the magnets Fe and FeSn, at 1.7 and 2.6 times the measured."}, "notes": ["BoltzTraP2 interpolated the bands from 2040 irreducible k-points. The sums over the Fermi surface are at 300 K, without spin–orbit coupling. The plasma frequency is Drude's, unscreened. All electrons are taken to have one mean free path λ, which isn't calculated. Correlations that make electrons heavier are left out.", "The remaining notes are on the crystal's structure and ground state.", "r²SCAN puts the magnetic metals Cr, Fe and Co too low in energy beside many of their compounds, so one that has been made can seem unstable, most of all where that element is among its competing phases."], "values": {"plasma_frequency_eV": 1.69, "rms_fermi_velocity_1e5_m_per_s": 1.64, "resistivity_times_mean_free_path_1e-16_ohm_m2": 31.2, "lowest_plasma_frequency_eV": 1.56, "highest_plasma_frequency_eV": 1.78, "resistivity_times_mean_free_path_along_best_axis_1e-16_ohm_m2": 29.9, "resistivity_times_mean_free_path_along_worst_axis_1e-16_ohm_m2": 33.4}, "structure": {"cell": {"a": 6.144, "b": 8.937, "c": 5.701}, "sites": [["Sc", "4c", 0.0284, 0.25, 0.142], ["Hf", "8d", 0.1725, 0.0616, 0.6773], ["Co", "4c", 0.3853, 0.25, 0.9226]], "relaxed_in": "r²SCAN", "starting_structure": "a calculated one from the Alexandria database"}, "ground_state": {"method": "r²SCAN", "program": "dft", "energy_above_hull_meV_per_atom": 86, "magnetic_order": "none"}, "notes_on_the_results": {"notes": ["The plasma frequency is 1.78 eV along c, 1.70 along b and 1.56 along a, with a root mean square of 1.69. On their own k-mesh, these sums have 0.79 states per eV and atom at the Fermi level.", "The resistivity times λ is 29.9 × 10⁻¹⁶ Ω m² along c, 30.6 along b and 33.4 along a, with a harmonic mean of 31.2."]}, "run_times": {"this_property": ["r²SCAN single point with band energies, 11 runs (16 atoms, 150 k-points): from 45 s (bands at 54 k-points) to 2.3 min (bands at 792 k-points) on 16 vCPUs, summing to 16 min.", "BoltzTraP2, band interpolation and Boltzmann transport, 5 runs (16 atoms): from 2 s (11 bands, 54 irreducible k-points) to 22 s (12 bands, 2,040 irreducible k-points) on 4 vCPUs (Intel Xeon), summing to 37 s.", "Together these used 4.2 vCPU-hours."]}}